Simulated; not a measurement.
{"formula": "TlMn2InBr8", "space_group": "C2/m", "property": "magnetic ground state among collinear orders", "method": {"name": "r²SCAN+U+rVV10 (U = 1.7 eV on Mn)", "program": "dft", "known_error": "On oxides and halides with a U in our tests, it told rightly whether a magnet has a net moment or is an antiferromagnet in 158 of 184, missed measured ordered moments by 0.3 μB on average, and gave an order to 10 of 11 that really have none. Its competing phases and elements may have used any of our builds. Put on one zero, their energies agreed within 0.13 meV per atom in nine of ten, but about one magnetic run in fifty ended in another state."}, "notes": ["The moments are spins alone, and a site's is that within a sphere whose radius is about 0.4 of its atom's shortest bond.", "The values with spin–orbit coupling rest on a further run, with no atom moved and the spins started along c. All the others leave it out.", "In our tests on five chlorides and bromides, the gap in r²SCAN with a U was up to 1.5 eV too narrow."], "caution": "Some of these results are doubtful; see the notes after them.", "values": {"magnetic_order": "antiferromagnetic", "kind_of_order_is_decided_in_this_method": true, "net_moment_μB_per_formula_unit": 0.0, "site_moments_μB": {"Mn": [4.37, -4.37]}, "with_spin_orbit": {"sizes_of_spin_moments_μB": {"Mn": 4.37}}, "without_it_on_the_same_k_points": {"sizes_of_spin_moments_μB": {"Mn": 4.37}}, "list_of_orders": [{"order": "the ground state's order (spins opposed in all of the Mn–Mn pairs at 5.25 Å, all at 5.50 Å and half at 6.08 Å)", "energy_meV_per_magnetic_atom": -2.1}, {"order": "spins opposed in none of the Mn–Mn pairs at 5.25 Å, all at 5.50 Å and all at 6.08 Å", "energy_meV_per_magnetic_atom": -2.0}, {"order": "spins opposed in all of the Mn–Mn pairs at 5.25 Å, none at 5.50 Å and half at 6.08 Å", "energy_meV_per_magnetic_atom": -1.9}, {"order": "spins opposed in none of the Mn–Mn pairs at 5.25 Å, all at 5.50 Å and half at 6.08 Å", "energy_meV_per_magnetic_atom": -1.8}, {"order": "parallel spins", "energy_meV_per_magnetic_atom": 0}]}, "structure": {"cell": {"a": 10.701, "b": 7.624, "c": 9.412, "beta": 97.26}, "sites": [["Tl", "2a", 0, 0, 0], ["Mn", "4i", 0.3779, 0, 0.7249], ["In", "2c", 0, 0, 0.5], ["Br", "4i", 0.2452, 0, 0.4817], ["Br", "4i", 0.3094, 0, 0.961], ["Br", "8j", 0.0341, 0.244, 0.7105]], "relaxed_in": "r²SCAN+U+rVV10 (U = 1.7 eV on Mn)", "starting_structure": "a calculated one from the Alexandria database"}, "ground_state": {"method": "r²SCAN+U+rVV10", "program": "dft", "energy_above_hull_meV_per_atom": 95}, "notes_on_the_results": {"notes": ["By their coarse meshes of k-points, the list's energies can be several meV off.", "Spins are opposed in all of the Mn–Mn pairs at 5.25 Å and in all at 5.50 Å. The spins form (110) layers 1.5 to 4.7 Å apart, two up and two down.", "This is the lowest state found from 17 collinear starts. The list's distances and energies, per Mn, are from rougher runs with fewer k-points, on the structure relaxed from parallel spins. With the full k-points, and relaxed only where that promised a gain, this state lies 2.1 meV per Mn below parallel spins. Relaxing this order promised next to no gain, so its structure is the one to which the parallel start relaxed. The list leaves out further states, from −1.8 up."]}}